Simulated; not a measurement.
{"formula": "HfZrAg3", "space_group": "P4/nmm", "property": "electric field gradients and quadrupole couplings", "method": {"name": "r²SCAN", "program": "dft", "known_error": "In our tests on 74 crystals, none a known magnet or with a U, 83 quadrupole couplings lay typically 10% from the measured ones, but small ones can be far off, and in four salts with nearly degenerate d orbitals Fe's Mössbauer splittings were mostly 1.6 to 3 times too large."}, "notes": ["The gradients are for atoms at rest. Vzz is the tensor's principal value of largest size. A coupling is the size of eQVzz/h, for the isotope's tabulated quadrupole moment Q (Stone, IAEA, INDC(NDS)-0833, 2021). A site's number counts its element's sites in the structure's order.", "Spin–orbit coupling is left out, which can move the gradients at and beside Hf. In our tests it moved some heavy elements' by next to nothing, and Bi's in Bi₂Se₃ by over half.", "The gradients are those of the magnetic state, whose order, uneven filling of the orbitals or slight distortion can give a site a gradient or an asymmetry that the structure's symmetry forbids. Where it makes a site's atoms differ, the largest is given. An NQR line leaves out the hyperfine field of that order, which would split it.", "The remaining notes are on the crystal's structure and ground state.", "r²SCAN can give a metal moments that are too large, or that the real one lacks, and can choose the wrong order."], "caution": "Some of these results are doubtful; see the notes after them.", "structure": {"origin_choice": 2, "cell": {"a": 3.495, "c": 15.595}, "sites": [["Hf", "2c", 0.25, 0.25, 0.0586], ["Zr", "2c", 0.25, 0.25, 0.6474], ["Ag", "2c", 0.25, 0.25, 0.2519], ["Ag", "2c", 0.25, 0.25, 0.4548], ["Ag", "2c", 0.25, 0.25, 0.8411]], "relaxed_in": "r²SCAN", "starting_structure": "a calculated one, made by putting other elements into a structure from the Materials Project or the Crystallography Open Database and relaxing it with the learned potential PET-OMat"}, "values": {"sites": {"Hf": {"Vzz_1e21_V_per_m2": 13.6, "asymmetry": 0.0, "Vzz_axis": "along c (towards a neighbouring Ag)", "isotope": "177Hf", "quadrupole_coupling_size_MHz": 1106, "highest_NQR_line_MHz": 237}, "Zr": {"Vzz_1e21_V_per_m2": 4.9, "asymmetry": 0.0, "isotope": "91Zr", "quadrupole_coupling_size_MHz": 20.9, "highest_NQR_line_MHz": 6.26}, "Ag1": {"Vzz_1e21_V_per_m2": 1.57, "asymmetry": 0.0}, "Ag2": {"Vzz_1e21_V_per_m2": -0.06, "asymmetry": 0.0}, "Ag3": {"Vzz_1e21_V_per_m2": -5.21, "asymmetry": 0.0}}}, "ground_state": {"method": "r²SCAN", "program": "dft", "energy_above_hull_meV_per_atom": 19, "magnetic_order": "antiferromagnetic"}, "notes_on_the_results": {"notes": ["At Zr, Ag1, Ag2 and Ag3, a coarser mesh of k-points may change the gradient by up to a quarter, or by 0.04 × 10²¹ V/m² where it is small."]}, "run_times": {"this_property": ["r²SCAN single point with electric field gradients, 2 runs (20 atoms, spin-polarised): 69 s (242 k-points) and 89 s (484 k-points) on 16 vCPUs (AMD EPYC)."]}}